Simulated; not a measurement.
{"step": "AlH(acac)* → AlH* + acac*", "abbreviations": {"acac": "acetylacetonate, C5H7O2"}, "face": "Cu(111)", "about": "Part of a network of reactions for the thermal atomic layer deposition of Cu on itself. The slab was cut from the crystal at rev-vdW-DF2's lattice (a = 3.608 Å), and is 6.2 Å thick, with its lowest 50% of atoms held. In rev-vdW-DF2's tests of this slab with Cl, CO and an adatom, a finer k-mesh than the energies' moved an energy of adsorption by up to 0.02 eV (1.4%), a wider cell (where the site was the same) by 0.03 eV (2.2%), and more held layers by 0.04 eV (3.0%), where the percentages are of those energies' mean size.", "method": "Plane-wave PAW DFT in our DFT code. rev-vdW-DF2 made the structures and vibrations, from starts that learned potentials proposed, and r²SCAN+rVV10, optB88-vdW and RPBE are single points on those structures. optB88-vdW is close kin to rev-vdW-DF2, so their agreement shows little, and RPBE has no dispersion, so it binds large fragments too weakly. A star marks what is adsorbed. Each fragment is alone in its cell on a clean face, where a film that grows is crowded and rough. Energies are electronic, with no zero-point energy unless they say so. The slab is Cu64, with its lowest 32 atoms held, in a cell of 0.90 nm² by 25 Å, with a dipole correction. Its k-mesh is 2×2 shifted for structures and 4×4 shifted for energies, which are extrapolated from a Gaussian smearing of 0.2 eV. Each energy had a search for lower electronic states. rev-vdW-DF2's also tested for a magnet, and the other methods have spin only where it found one. Wavenumbers are with the slab held still, so by the reduced mass the stretch of a bond to one of its atoms is too low, by up to about half where that atom is much the lighter. Reactants and products are each at their lowest found, and apart, from runs that aren't among those timed here. Atoms count as bonded within 1.22 times the sum of their covalent radii plus 0.1 Å, and hollows of different stacking aren't told apart.", "search": "The learned potential PET-MAD began 32 scans, and refined the lowest, which it also tried at 24 other places. Another learned potential climbed from 32 copies of the lowest tops. DFT tried 2 of the lowest paths, and a lower one may exist. Moves between sites and conformers are taken to be faster than the step. One calculator jumped between all these structures, which is the likely cause of any warning on its trajectory's energy.", "known_errors": ["Against 15 barriers of small molecules on Ru, Rh, Ir and NiAl, derived from measurements (three are those of functionals that match molecular beams, one of them RPBE), the mean absolute error was 0.41 eV (46% of the mean size) in rev-vdW-DF2, 0.50 (55%) in r²SCAN+rVV10, 0.35 (39%) in optB88-vdW and 0.16 (18%) in RPBE. On average rev-vdW-DF2 put the 7 from the gas 0.56 eV (77%) too low, the 5 splittings on the surface 0.29 eV (31%) too low and the 3 recombinations 0.28 eV (22%) too high. In rev-vdW-DF2, 29 differences between them of over 0.2 eV (0.87 on average) were 58% off, and 86% had the right sign. So rev-vdW-DF2 missed our pass mark (0.2 eV and 25%, with differences under 50% off and 85% right in sign). RPBE met it. Trends between faces are barely tested. No measured case had a halogen, a precursor or a large ligand, or was on Mo or a silicide.", "In all 26 whole reactions that were checked against tabulated enthalpies (of metal halides, carbonyls and RuO₄), all four methods put the way from the gaseous precursor to the film too far uphill, by a mean 1.6 to 1.9 eV a molecule (47% to 57% of the mean size). Their spread doesn't show this error, and how it's shared among the steps is unknown.", "A random 162 steps were searched again on PET-MAD alone, about three times as hard and from another seed. In rev-vdW-DF2 its top was over 0.1 eV lower (about 14% of a typical barrier) in 24, and that much higher in 11. Only 10 of the lower ones were converged saddles that lead to the products, and those were at most 0.5 eV lower.", "As a test of the program alone, VASP made r²SCAN+rVV10 single points on the same structures for 1099 steps of smaller fragments without spin. Its barriers differed from our DFT code's by a mean 0.004 eV (0.6% of their mean size), and by at most 0.03."], "outcome": "The top is a saddle that was converged on DFT's forces, with a negative curvature along its mode. DFT relaxations from its two sides gave the structures before and after it. Those could stop at 0.05 eV/Å, so either may be a shelf and no true minimum.", "top_above_the_reactants_eV": {"rev-vdW-DF2": 2.09, "r²SCAN+rVV10": 2.04, "optB88-vdW": 2.07, "RPBE": 2.42, "range": "0.38 eV, 18% of their mean size (0.05 eV without RPBE)"}, "reaction_energy_eV": {"rev-vdW-DF2": 2.05, "r²SCAN+rVV10": 1.96, "optB88-vdW": 2.04, "RPBE": 2.3, "range": "0.34 eV, 16% of their mean size (0.09 eV without RPBE)", "signs": "agree"}, "rates": {"about": "By transition-state theory, at kT/h over the highest in free energy of the top and the two sides, with no tunnelling, diffusion or count of equivalent paths. Where two fragments meet, a constant is per site, and is to be multiplied by both coverages. The adsorbate's atoms vibrate harmonically on a rigid slab, with imaginary modes and those under 50 cm⁻¹ raised to that, which understates the entropy of what is loosely bound.", "°C": [200, 300, 400], "forward": {"rev-vdW-DF2_zero_point_change_to_the_top_eV": -0.07, "rev-vdW-DF2_prefactor_over_the_top_at_300_°C_per_s": "1.5e+13", "log10_rate_constant_per_s": {"rev-vdW-DF2": [-8.4, -4.6, -1.9], "r²SCAN+rVV10": [-7.9, -4.1, -1.5], "optB88-vdW": [-8.2, -4.4, -1.7], "RPBE": [-11.9, -7.4, -4.3], "range": [4.0, 3.3, 2.8], "range_without_RPBE": [0.5, 0.5, 0.4]}}, "backward": {"rev-vdW-DF2_zero_point_change_to_the_top_eV": -0.01, "rev-vdW-DF2_prefactor_over_the_top_at_300_°C_per_s": "2.7e+12", "log10_rate_constant_per_s": {"rev-vdW-DF2": [12.1, 12.1, 12.2], "r²SCAN+rVV10": [11.6, 11.8, 11.9], "optB88-vdW": [12.3, 12.3, 12.3], "RPBE": [11.3, 11.5, 11.7], "range": [1.0, 0.8, 0.6], "range_without_RPBE": [0.7, 0.5, 0.4]}}}, "in_rev-vdW-DF2": {"apart": {"AlH(acac)*": "Al to 3 Cu; H to 1 Cu", "AlH*": "Al to 3 Cu", "acac*": "O to 2 Cu (×2)"}, "along_the_path": {"before": {"eV_against_the_top_on_the_structures_mesh": -2.04, "parting_Al1–O15_Å": 1.84, "bonded": "Al to 3 Cu"}, "top": {"eV_against_the_top_on_the_structures_mesh": 0.0, "parting_Al1–O15_Å": 3.46, "bonded": "Al to 4 Cu; O to 2 Cu; O to 1 Cu"}, "after": {"eV_against_the_top_on_the_structures_mesh": -0.06, "parting_Al1–O15_Å": 4.08, "bonded": "Al to 3 Cu; O to 2 Cu (×2)"}}, "at_the_top": {"bonds_to_the_slab_Å": {"Al1–Cu(s)": [2.35, 2.36, 2.72, 2.88], "O7–Cu(s)": [2.08, 2.2], "O15–Cu(s)": [2.1]}, "own_bonds_Å": {"C2–C6": 1.5, "C6–O7": 1.29, "C6–C8": 1.41, "C8–C10": 1.41, "C10–C11": 1.5, "C10–O15": 1.29, "Al1–H16": 1.6}, "bader_charge_e": 0.16, "bader_charges_e": {"Al1": 1.57, "C2": 0.01, "C6": 0.74, "O7": -1.15, "C8": -0.05, "C10": 0.74, "C11": 0.0, "O15": -1.16}, "work_function_eV": {"clean": 5.02, "with_it": 4.08}, "d_band_centre_of_the_bonded_atoms_when_clean_eV": -2.44, "largest_move_of_a_slab_atom_Å": 0.13, "wavenumbers_cm-1": "39i 36 48 58 83 104 121 136 139 146 161 182 250 295 363 371 374 412 504 523 618 636 774 918 924 996 1000 1003 1011 1177 1245 1324 1337 1340 1404 1409 1420 1422 1497 1503 1822 2902 2906 2981 2982 3042 3042 3105", "structure_Å": "Al1 0.00 0.00 1.86; C2 2.35 -4.91 3.51; H3 2.71 -5.69 2.82; H4 2.87 -5.02 4.47; H5 1.27 -5.08 3.64; C6 2.59 -3.57 2.87; O7 1.91 -3.32 1.80; C8 3.53 -2.68 3.42; H9 4.04 -3.00 4.32; C10 3.89 -1.43 2.88; C11 4.99 -0.63 3.51; H12 4.65 0.41 3.66; H13 5.34 -1.05 4.46; H14 5.84 -0.58 2.80; O15 3.33 -0.92 1.84; H16 0.08 -0.05 3.45; Cu(s) -0.05 -2.01 0.03; Cu(s) -1.35 0.12 -0.06; Cu(s) 1.29 0.16 -0.12; Cu(s) 0.01 2.27 0.09; Cu(s) 1.27 -4.34 0.10; Cu(s) 2.56 -2.10 0.10; Cu(s) 3.87 0.14 0.11"}}, "run_times": ["a search for a fragment's poses with the learned potential PET-MAD (80 atoms): 1,355 s on 16 vCPUs (Intel Xeon).", "a search for a step's saddles with the learned potential PET-MAD (80 atoms): 5,514 s on 16 vCPUs (Intel Xeon).", "rev-vdW-DF2 search for a saddle and its ends in our DFT code, with the learned potential PET-MAD choosing the steps, 2 runs (80 atoms): 562 to 2,617 s each on 16 vCPUs (AMD EPYC).", "rev-vdW-DF2 relaxation of a slab in our DFT code (64 atoms): 33 s on 16 vCPUs (AMD EPYC).", "rev-vdW-DF2 single point on a slab in our DFT code, with a search for lower electronic states, 3 runs (64 to 80 atoms): 22 to 731 s each on 16 vCPUs (AMD EPYC).", "r²SCAN+rVV10 single point on a slab in our DFT code, with a search for lower electronic states, 2 runs (64 to 80 atoms): 210 to 464 s each on 16 vCPUs (AMD EPYC).", "optB88-vdW single point on a slab in our DFT code, with a search for lower electronic states, 2 runs (64 to 80 atoms): 73 to 163 s each on 16 vCPUs (Intel Xeon).", "RPBE single point on a slab in our DFT code, with a search for lower electronic states, 2 runs (64 to 80 atoms): 42 to 50 s each on 16 vCPUs (AMD EPYC).", "searches for saddles and their ends with a learned potential, and not DFT (80 atoms): 17 s on one shared H100.", "rev-vdW-DF2 force constants of an adsorbate by finite differences in our DFT code, 3 runs (80 atoms): 607 to 1,002 s each on 16 vCPUs (Intel Xeon)."]}